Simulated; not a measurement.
{"formula": "MgAl6O10", "space_group": "Cm", "property": "band gap under pressure", "method": {"name": "r²SCAN, from cells of slightly less and more volume with the shape and atoms relaxed, at 0 K", "program": "dft", "known_error": "In our tests of r²SCAN on nine mostly stiff crystals without moments, the gap's dE/d ln V was on average 1.0 eV from the measured one and its dE/dP 7 meV per GPa, though a soft crystal's error per GPa can be many times that."}, "notes": ["The remaining notes are on the crystal's structure and ground state.", "The gap in r²SCAN is typically 20 to 30% too narrow, by our tests."], "caution": "The crystal's structure or ground state is in some doubt; see the notes after the results.", "structure": {"cell": {"a": 9.772, "b": 5.668, "c": 23.122, "beta": 98.43}, "sites": [["Mg", "2a", 0.0014, 0, 0], ["Mg", "2a", 0.0565, 0, 0.1552], ["Mg", "2a", 0.4064, 0, 0.2056], ["Mg", "2a", 0.6505, 0, 0.9487], ["Al", "2a", 0.1205, 0, 0.8731], ["Al", "2a", 0.1471, 0, 0.3892], ["Al", "2a", 0.1929, 0, 0.6063], ["Al", "2a", 0.2476, 0, 0.7504], ["Al", "2a", 0.3262, 0, 0.9753], ["Al", "2a", 0.4649, 0, 0.3614], ["Al", "2a", 0.5103, 0, 0.578], ["Al", "2a", 0.5286, 0, 0.0781], ["Al", "2a", 0.6003, 0, 0.8072], ["Al", "2a", 0.7314, 0, 0.1799], ["Al", "2a", 0.7262, 0, 0.6832], ["Al", "2a", 0.8044, 0, 0.4115], ["Al", "2a", 0.8566, 0, 0.5557], ["Al", "2a", 0.9334, 0, 0.2834], ["Al", "4b", 0.0799, 0.2503, 0.484], ["Al", "4b", 0.1841, 0.2521, 0.283], ["Al", "4b", 0.2792, 0.2495, 0.0781], ["Al", "4b", 0.3751, 0.2547, 0.8732], ["Al", "4b", 0.4724, 0.2554, 0.6842], ["O", "2a", 0.0705, 0, 0.7211], ["O", "2a", 0.088, 0, 0.2428], ["O", "2a", 0.1643, 0, 0.5293], ["O", "2a", 0.196, 0, 0.0321], ["O", "2a", 0.2768, 0, 0.3326], ["O", "2a", 0.2748, 0, 0.8282], ["O", "2a", 0.3776, 0, 0.1225], ["O", "2a", 0.3814, 0, 0.6306], ["O", "2a", 0.4546, 0, 0.924], ["O", "2a", 0.494, 0, 0.4364], ["O", "2a", 0.5704, 0, 0.7256], ["O", "2a", 0.6024, 0, 0.2367], ["O", "2a", 0.6694, 0, 0.5311], ["O", "2a", 0.6815, 0, 0.0366], ["O", "2a", 0.7765, 0, 0.8329], ["O", "2a", 0.7836, 0, 0.3305], ["O", "2a", 0.8623, 0, 0.1289], ["O", "2a", 0.8739, 0, 0.6348], ["O", "2a", 0.972, 0, 0.9168], ["O", "2a", 0.9913, 0, 0.4322], ["O", "4b", 0.026, 0.2492, 0.8327], ["O", "4b", 0.0377, 0.2356, 0.3307], ["O", "4b", 0.1152, 0.2722, 0.6317], ["O", "4b", 0.1391, 0.2776, 0.1289], ["O", "4b", 0.2163, 0.2502, 0.4307], ["O", "4b", 0.2349, 0.219, 0.9241], ["O", "4b", 0.3254, 0.2776, 0.2368], ["O", "4b", 0.3197, 0.2502, 0.7209], ["O", "4b", 0.4214, 0.2247, 0.032], ["O", "4b", 0.4408, 0.2498, 0.5326]], "relaxed_in": "r²SCAN", "starting_structure": "a calculated one from the Materials Project"}, "values": {"gap_slope_with_pressure_meV_per_GPa": 31.0, "gap_slope_with_log_volume_eV": -6.42, "least_direct_gap_slope_with_log_volume_eV": null, "hydrostatic_bulk_modulus_GPa": 207}, "ground_state": {"method": "r²SCAN", "program": "dft", "energy_above_hull_meV_per_atom": 38, "band_gap_eV": 4.5, "magnetic_order": "none"}, "notes_on_the_results": {"notes": ["With 2% less and more volume (steps of 0.02 in ln V), and the shape and atoms relaxed, the pressure changes by +4.31 and −3.98 GPa, which is a bulk modulus of 207 GPa. Each 1% of volume changes a by 0.33%, b by 0.32% and c by 0.34%, and the angles too.", "The r²SCAN gap changes by +131 meV when squeezed and by −126 meV when stretched, so dE/d ln V is −6.42 eV and dE/dP is 31.0 meV per GPa.", "The least direct gap is given no slope, since the cell folds the bands of a smaller one.", "The remaining notes are on the crystal's structure and ground state.", "Learned potentials relaxed some other structures of this formula and put them higher, and DFT didn't calculate them, so one may still be lower."]}, "run_times": {"this_property": ["r²SCAN relaxation in a fixed cell, 7 runs (68 atoms, 64 k-points): from 45 s (2 steps) to 2.6 min (6 steps) on 16 vCPUs (AMD EPYC), summing to 11 min.", "r²SCAN single point with band energies, 3 runs (68 atoms, 16 k-points): from 23 s (bands at 24 k-points) to 37 s (bands at 30 k-points) on 16 vCPUs (AMD EPYC), summing to 88 s.", "Together these used 3.4 vCPU-hours."]}}